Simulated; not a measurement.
{"formula": "CaPdO3", "space_group": "Cmcm", "property": "band gap", "method": {"name": "HSE06, without phonons or spin–orbit coupling, but for the values that name the coupling", "program": "dft", "known_error": "We have no test on such crystals, and in our tests on nine compounds of Pd, Pt or Ir without moments, none an oxide, fluoride or chloride, HSE06 missed the measured gap by 0.3 eV on average, either way."}, "notes": ["If this gap lies between the filled and the empty d levels of Pd, excitations within that shell can absorb light far below it.", "HSE06's band edges were sought on its k-mesh, at points where the ground state's bands lie at or near their edges, and where its own levels pointed to a narrower gap. So a place that symmetry doesn't fix is usually taken from those bands, and is only rough.", "Coordinates of k are in the reciprocal axes of the conventional cell."], "structure": {"cell": {"a": 3.096, "b": 9.83, "c": 7.367}, "sites": [["Ca", "4c", 0, 0.2516, 0.25], ["Pd", "4a", 0, 0, 0], ["O", "4c", 0, 0.9215, 0.25], ["O", "8f", 0, 0.3705, 0.5473]], "relaxed_in": "r²SCAN", "starting_structure": "a calculated one from the Open Quantum Materials Database"}, "values": {"band_gap_eV": 2.5, "gap_type": "indirect, but nearly direct", "valence_top_at": "near k = (0, 0.53, 0)", "conduction_bottom_at": "near k = (0.33, 1, 0.25)", "least_direct_gap_eV": 2.51, "least_direct_gap_at": "zone-boundary point k = (0, 1, 0)", "band_gap_with_spin_orbit_eV": 2.5}, "ground_state": {"method": "r²SCAN", "program": "dft", "energy_above_hull_meV_per_atom": 8, "band_gap_eV": 1.09, "magnetic_order": "none"}, "notes_on_the_results": {"notes": ["Spin–orbit coupling doesn't change the gap in r²SCAN on this structure, and so is taken not to change HSE06's.", "The remaining notes are on the crystal's structure and ground state.", "The crystal lies 8 meV per atom above another structure of this formula, one built by analogy with a form of CaRhO₃, in space group P2_1/m."]}, "run_times": {"this_property": ["HSE06 single point with band energies (10 atoms, 144 k-points, bands at 6 k-points): 21 s on 16 vCPUs (Intel Xeon).", "r²SCAN+SOC single point with band energies (10 atoms, 96 k-points, with a search for the band edges over many further k-points): 22 s on 16 vCPUs (Intel Xeon).", "Together these used 11 vCPU-minutes.", "Of these, the runs added for a study of the band edges with spin–orbit coupling (methods run: r²SCAN+SOC) used 5.9 vCPU-minutes.", "A calculation may also rest on runs that weren't added for it."]}}